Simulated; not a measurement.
{"material": "amorphous Si₇₄Zn₂₆ oxide", "family": "silicate glasses and oxynitrides", "design": {"base": "Si", "second": "Zn", "second_percent": 26, "third": null, "third_percent": 0, "fourth": null, "fourth_percent": 0, "nitrogen": 0}, "nominal_atomic_percent": {"O": 63.5, "Si": 27.01, "Zn": 9.49}, "method": "One cell of this glass, which learned potentials quenched from the melt and DFT then relaxed. One cell's values scatter about the glass's. Springs kept the hot anions from pairing. So fast a quench leaves more disorder than a real glass has, and the composition may really crystallise or unmix. VASP then calculated the cells in r²SCAN+rVV10 at one k-point, without spin. A cell counts as relaxed if no force is over 0.15 eV/Å. A learned potential proposes how the ions follow a strain or a field, and directions in which it slides are pinned. That can leave one cell's modulus a fifth too high. The moduli are Voigt's averages, an upper bound. Neighbours are counted within 1.32 times the cation's usual distance to its three nearest anions, and their means are over the cations. The mean bond length averages each kind of bond's median. The formation energy is from the elements' crystals and molecules, whose runs had their own cutoff and k-meshes, with no correction. The electrons' responses are plain r²SCAN's. The spectrum is of independent electrons on a finer mesh, with the empty bands raised by HSE06's shift. Tauc's line is fitted where α is 30,000 to 200,000 per cm, and no gap is given where it ends well below the cells' lowest transitions. The index is at 633 nm, from ε∞ in a finite field, with that spectrum's dispersion.", "check_against_measurements": {"summary": "Against measurements on dense films and bulk glasses of oxides and oxynitrides, this method's mean error, and its root-mean-square error in a change, were: density 1% low and 5% (45 cases); Young's modulus 18% low and 21% (29 cases); index 1% high and 3% (34 cases); dielectric constant κ 3% low and 37% (76 cases); Tauc gap 13% low and 23% (31 cases, and 1 with no value). Over amorphous materials of all sorts, they were 1% high and 2% for 50 bond lengths, and 1% high and 13% for 53 coordination numbers. No formation energy or thermal conductivity was compared.", "properties": {"density": {"bar": "met", "least_change_taken_as_resolved": "12%"}, "Young's modulus": {"bar": "missed, with an error in a change of 21% (23% among films), against a bar of 11% and 64% for predicting no change", "least_change_taken_as_resolved": "26%"}, "refractive index": {"bar": "missed, with an error in a change of 4.1% among films, against a bar of 3.5% and 19% for predicting no change", "least_change_taken_as_resolved": "7%"}, "dielectric constant κ": {"bar": "missed, with an error in a change of 37% (45% among films), against a bar of 15% and 90% for predicting no change", "least_change_taken_as_resolved": "57%"}, "Tauc gap": {"bar": "missed, with an error in a change of 23%, against a bar of 9% and 39% for predicting no change", "least_change_taken_as_resolved": "26%"}, "mean bond length": {"bar": "missed, with an error in a change of 2.7% among films, against a bar of 2% and 22% for predicting no change", "least_change_taken_as_resolved": "4%"}, "mean coordination number": {"bar": "missed, with an error in a change of 13% (15% among films), against a bar of 10% and 69% for predicting no change", "least_change_taken_as_resolved": "17%"}}}, "atoms_in_the_cell": {"O": 63, "Si": 27, "Zn": 9}, "density_g_per_cm3": 2.848, "youngs_modulus_gpa": 69.549, "mean_coordination": 3.944, "mean_bond_length_angstrom": 1.699, "formation_energy_ev_per_atom": -2.691, "bulk_modulus_gpa": 34.996, "shear_modulus_gpa": 29.753, "failures": [], "structure_from_the_learned_potential": {"cubic_cell_side_angstrom": 11.206, "positions_angstrom": {"O": [[5.796, 9.695, 0.935], [5.518, 3.785, 2.252], [3.258, 9.164, 2.406], [1.563, 7.199, 9.148], [1.623, 5.013, 10.727], [7.17, 1.886, 2.604], [6.97, 0.235, 4.725], [1.535, 4.9, 4.398], [8.702, 8.887, 7.252], [2.76, 4.334, 2.145], [5.591, 2.202, 5.628], [8.656, 8.489, 4.643], [7.178, 7.977, 2.444], [5.815, 1.854, 0.371], [6.925, 0.559, 7.384], [2.536, 4.913, 8.292], [1.384, 9.805, 9.417], [10.174, 10.64, 6.064], [10.75, 2.885, 9.855], [6.822, 6.453, 10.551], [8.706, 4.603, 9.848], [9.74, 8.175, 2.199], [4.689, 8.12, 10.444], [4.794, 10.418, 7.091], [10.764, 9.042, 11.055], [5.032, 1.202, 9.028], [10.832, 6.587, 4.796], [0.144, 0.447, 10.862], [4.837, 6.007, 8.87], [2.831, 8.79, 7.487], [6.069, 10.091, 9.395], [4.781, 4.101, 7.099], [8.146, 2.265, 5.863], [8.223, 9.052, 0.265], [10.126, 10.456, 8.809], [9.579, 3.487, 7.619], [2.46, 11.043, 6.186], [7.733, 10.536, 2.389], [9.628, 4.209, 5.073], [9.334, 0.823, 3.793], [1.928, 2.358, 3.678], [7.847, 4.682, 1.088], [8.679, 6.437, 6.27], [4.529, 1.191, 2.605], [3.338, 2.314, 10.832], [3.86, 3.772, 4.589], [6.224, 4.803, 4.884], [0.534, 0.201, 3.949], [4.471, 5.655, 0.249], [0.148, 2.625, 1.158], [3.766, 9.01, 5.006], [8.547, 6.09, 3.624], [9.058, 1.552, 0.219], [4.414, 6.954, 3.473], [10.73, 1.932, 5.715], [11.092, 5.252, 8.767], [1.844, 7.498, 3.824], [4.122, 10.94, 10.949], [0.22, 5.893, 2.329], [0.165, 8.659, 7.396], [9.364, 6.707, 0.032], [3.775, 6.377, 6.389], [6.471, 7.939, 6.092]], "Si": [[9.552, 2.975, 6.114], [9.598, 8.221, 0.563], [2.538, 3.856, 3.699], [10.03, 4.076, 9.035], [0.84, 6.238, 3.758], [6.875, 1.299, 5.953], [9.464, 5.797, 5.031], [1.5, 8.588, 8.335], [10.489, 0.509, 4.924], [3.952, 5.419, 7.619], [8.157, 5.642, 10.993], [5.137, 9.648, 10.638], [4.532, 1.331, 10.564], [5.61, 2.191, 2.018], [3.452, 9.811, 6.394], [5.15, 3.77, 5.558], [10.587, 1.869, 11.103], [8.031, 7.958, 6.108], [5.201, 6.557, 10.32], [7.238, 9.309, 1.502], [7.801, 0.564, 3.384], [10.102, 9.671, 7.371], [5.677, 11.146, 8.205], [11.178, 10.265, 10.051], [8.586, 7.714, 3.243], [1.404, 5.596, 9.234], [3.303, 8.175, 3.662]], "Zn": [[7.042, 4.746, 3.093], [3.307, 4.128, 11.13], [4.348, 5.546, 2.191], [4.1, 10.703, 2.075], [0.823, 4.564, 1.216], [0.523, 1.538, 2.606], [7.859, 2.845, 0.606], [5.27, 6.755, 5.303], [2.234, 0.979, 4.859]]}}, "structure_relaxed_by_dft": {"cubic_cell_side_angstrom": 11.114, "positions_angstrom": {"O": [[5.738, 9.622, 0.9], [5.444, 3.781, 2.239], [3.221, 9.063, 2.303], [1.596, 7.135, 9.068], [1.531, 4.988, 10.671], [7.088, 1.874, 2.596], [6.955, 0.166, 4.68], [1.53, 4.896, 4.404], [8.655, 8.775, 7.268], [2.705, 4.326, 2.12], [5.552, 2.134, 5.562], [8.514, 8.418, 4.653], [7.101, 7.9, 2.408], [5.74, 1.856, 0.37], [6.965, 0.586, 7.343], [2.5, 4.811, 8.258], [1.457, 9.738, 9.367], [10.062, 10.524, 6.005], [10.676, 2.854, 9.763], [6.769, 6.417, 10.467], [8.61, 4.539, 9.758], [9.655, 8.146, 2.214], [4.616, 8.061, 10.314], [4.814, 10.42, 6.969], [10.732, 8.949, 10.983], [5.01, 1.24, 8.936], [10.742, 6.593, 4.841], [0.185, 0.445, 10.835], [4.8, 5.946, 8.764], [2.908, 8.732, 7.436], [6.034, 10.027, 9.303], [4.739, 4.016, 7.048], [8.104, 2.248, 5.707], [8.17, 8.946, 0.22], [10.104, 10.396, 8.754], [9.476, 3.401, 7.541], [2.424, 10.985, 6.178], [7.704, 10.45, 2.317], [9.631, 4.177, 5.017], [9.302, 0.813, 3.712], [1.853, 2.356, 3.642], [7.776, 4.621, 1.09], [8.561, 6.343, 6.258], [4.434, 1.19, 2.594], [3.251, 2.3, 10.738], [3.822, 3.699, 4.546], [6.187, 4.75, 4.846], [0.577, 0.115, 3.896], [4.415, 5.615, 0.232], [0.077, 2.625, 1.18], [3.763, 9.014, 4.922], [8.485, 6.039, 3.612], [8.947, 1.501, 0.172], [4.396, 6.917, 3.455], [10.694, 1.875, 5.652], [10.968, 5.226, 8.657], [1.824, 7.492, 3.83], [4.055, 10.864, 10.834], [0.169, 5.888, 2.368], [0.23, 8.609, 7.33], [9.325, 6.615, 0.06], [3.678, 6.266, 6.306], [6.365, 7.868, 6.165]], "Si": [[9.514, 2.925, 6.025], [9.551, 8.139, 0.572], [2.495, 3.84, 3.673], [9.933, 4.026, 8.939], [0.824, 6.235, 3.783], [6.856, 1.26, 5.88], [9.393, 5.756, 5.022], [1.563, 8.529, 8.269], [10.436, 0.454, 4.858], [3.892, 5.327, 7.552], [8.091, 5.587, 10.91], [5.075, 9.578, 10.521], [4.465, 1.347, 10.455], [5.527, 2.189, 2.025], [3.462, 9.777, 6.33], [5.116, 3.704, 5.506], [10.481, 1.849, 11.017], [7.929, 7.875, 6.132], [5.149, 6.507, 10.21], [7.18, 9.225, 1.452], [7.758, 0.55, 3.333], [10.046, 9.585, 7.332], [5.681, 11.099, 8.123], [0.037, 10.184, 9.997], [8.493, 7.662, 3.241], [1.367, 5.543, 9.163], [3.286, 8.14, 3.61]], "Zn": [[7.02, 4.695, 3.056], [3.217, 4.106, 11.087], [4.316, 5.532, 2.166], [3.994, 10.638, 1.985], [0.721, 4.55, 1.239], [0.505, 1.471, 2.56], [7.719, 2.785, 0.527], [5.218, 6.686, 5.289], [2.217, 1.01, 4.84]]}}, "run_times": ["melt and quench on the learned potential PET-MAD-S 1.6 (with VASP's single points, to correct its pressure), 6 runs (99 to 101 atoms): 4,960 to 6,015 s each on 4 vCPUs (AMD EPYC).", "r²SCAN+rVV10 relaxation in VASP, 6 runs (99 to 101 atoms): 447 to 1,462 s each on 16 vCPUs (AMD EPYC, Intel Xeon).", "r²SCAN response to a field in VASP, 4 runs (99 to 101 atoms): 1,060 to 5,368 s each on 16 vCPUs (AMD EPYC).", "r²SCAN response to a field in VASP (again, by damped steps, as the Born charges had missed their sum rule), 2 runs (99 to 101 atoms): 1,561 to 2,562 s each on 16 vCPUs (AMD EPYC).", "r²SCAN+rVV10 force constants in VASP, 4 runs (99 to 101 atoms): 741 to 1,392 s each on 16 vCPUs (AMD EPYC).", "r²SCAN+rVV10 elastic constants in VASP, 6 runs (99 to 101 atoms): 1,453 to 2,262 s each on 16 vCPUs (AMD EPYC, Intel Xeon).", "HSE06 levels in VASP, 4 runs (99 to 101 atoms): 126 to 217 s each on 16 vCPUs (AMD EPYC, Intel Xeon).", "r²SCAN optical spectrum in VASP, 4 runs (99 to 101 atoms): 354 to 924 s each on 16 vCPUs (AMD EPYC, Intel Xeon)."]}